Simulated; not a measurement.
{"formula": "C15H7NO3S", "space_group": "P-1", "property": "spin–orbit splittings at the band edges", "method": {"name": "r²SCAN with spin–orbit coupling", "program": "dft", "known_error": "In our tests on 11 semiconductors with no atom heavier than tellurium, r²SCAN's split-off energies were typically 5% under the measured ones (in Carrier and Wei, arXiv:cond-mat/0403409), while its gaps are usually too narrow, and its spin splittings have had only one test against measurement (Sakano et al., arXiv:1205.3005)."}, "notes": ["The bands, and so the gap, were made self-consistent with spin–orbit coupling, with no atom moved.", "The crystal has an inversion, which with time reversal keeps every level twofold, so no band's spins are split.", "Coordinates of k are in the reciprocal axes of the conventional cell."], "caution": "The crystal's structure or ground state is in some doubt; see the notes after the results.", "structure": {"cell": {"a": 7.102, "b": 7.003, "c": 12.661, "alpha": 75.43, "beta": 77.74, "gamma": 71.31}, "sites": [["C", "2i", -0.0026, 0.0444, 0.3396], ["C", "2i", 0.1102, 0.5741, 0.2649], ["C", "2i", 0.1323, 0.079, 0.2687], ["C", "2i", 0.1639, 0.4653, 0.3655], ["C", "2i", 0.256, 0.6297, 0.1788], ["C", "2i", 0.2641, 0.2283, 0.0822], ["C", "2i", 0.2951, 0.1171, 0.1879], ["C", "2i", 0.3491, 0.9156, 0.862], ["C", "2i", 0.3645, 0.4145, 0.3811], ["C", "2i", 0.3774, 0.3814, 0.8921], ["C", "2i", 0.3808, 0.8056, 0.9689], ["C", "2i", 0.4243, 0.2663, 0.0023], ["C", "2i", 0.4584, 0.5748, 0.1947], ["C", "2i", 0.4921, 0.0442, 0.2148], ["C", "2i", 0.4897, 0.533, 0.7019], ["H", "2i", 0.0436, 0.3874, 0.7499], ["H", "2i", 0.054, 0.4168, 0.4311], ["H", "2i", 0.1214, 0.9872, 0.5978], ["H", "2i", 0.1139, 0.2911, 0.0602], ["H", "2i", 0.1993, 0.9669, 0.8394], ["H", "2i", 0.3342, 0.5767, 0.6894], ["H", "2i", 0.482, 0.0431, 0.7032], ["O", "2i", 0.2034, 0.4419, 0.8722], ["O", "2i", 0.2887, 0.2553, 0.5608], ["O", "2i", 0.4022, 0.7438, 0.4988], ["N", "2i", 0.4213, 0.3013, 0.4877], ["S", "2i", 0.1685, 0.7645, 0.0567]], "relaxed_in": "r²SCAN+rVV10", "starting_structure": "a measured one from the Crystallography Open Database"}, "values": {"r²SCAN_gap_without_the_coupling_eV": 1.8, "r²SCAN_gap_with_the_coupling_eV": 1.8, "valence_top_at": "zone-boundary point k = (0, 0, 0.5)", "conduction_bottom_at": "zone-boundary point k = (0.5, 0.5, 0)", "valence_spin_splitting_meV": 0, "valence_spin_splitting_coefficient_α_eV_Å": 0, "conduction_spin_splitting_meV": 0, "conduction_spin_splitting_coefficient_α_eV_Å": 0}, "ground_state": {"method": "r²SCAN+rVV10", "program": "dft", "energy_above_hull_meV_per_atom": 426, "magnetic_order": "none"}, "notes_on_the_results": {"notes": ["Without the coupling, neither edge is a threefold level that lies clear of the other bands, so no split-off energy is given.", "The remaining notes are on the crystal's structure and ground state.", "Its volume ends 6% smaller than in the measured structure from which it began. The calculation leaves out thermal and zero-point expansion.", "In our tests on crystals of molecules, so narrow a gap in r²SCAN+rVV10 was typically 25 to 40% narrower than HSE06's, which may itself be too narrow."]}, "run_times": {"this_property": ["r²SCAN single point, 2 runs (54 atoms): 9 s (24 k-points) and 25 s (80 k-points) on 16 vCPUs (Intel Xeon).", "r²SCAN single point with band energies, 3 runs (54 atoms, 24 k-points): from 11 s (bands at 15 k-points) to 38 s (bands at 83 k-points) on 16 vCPUs (Intel Xeon), summing to 85 s.", "r²SCAN+SOC single point with band energies (54 atoms, 24 k-points, with a search for the band edges over many further k-points): 54 s on 16 vCPUs (Intel Xeon).", "Together these used 46 vCPU-minutes."]}}